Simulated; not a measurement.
{"formula": "CaSn4Se5", "space_group": "Immm", "property": "refractive index and optical absorption", "method": {"name": "r²SCAN with spin–orbit coupling, by independent particles, with the shift that would give HSE06's gap without the coupling, and without excitons, local fields or phonons", "program": "dft", "known_error": "In our tests it missed 15 measured gaps of compounds of Tl, Pb or Bi by 0.4 eV on average, mostly too low, and eight refractive indices were 4% too high."}, "notes": ["Each transition is smeared by 0.1 eV, which limits how well an onset is placed.", "The remaining notes are on the crystal's structure and ground state.", "The ground state's two gaps alone don't show whether spin–orbit coupling has inverted the bands."], "caution": "The crystal's structure or ground state is in some doubt; see the notes after the results.", "structure": {"cell": {"a": 4.233, "b": 5.978, "c": 21.229}, "sites": [["Ca", "2a", 0, 0, 0], ["Sn", "4i", 0, 0, 0.2007], ["Sn", "4i", 0, 0, 0.4007], ["Se", "2d", 0.5, 0, 0.5], ["Se", "4j", 0.5, 0, 0.0977], ["Se", "4j", 0.5, 0, 0.2997]], "relaxed_in": "r²SCAN+rVV10", "starting_structure": "a calculated one from the Alexandria database"}, "values": {"refractive_index_at_long_wavelengths": 5.01, "electronic_permittivity": 25.1, "refractive_index_at_589_nm": 4.81, "refractive_index_at_589_nm_by_polarisation": {"along a": 4.55, "along b": 4.94, "along c": 4.98}, "birefringence_at_long_wavelengths": 1.038, "birefringence_at_589_nm": 0.426, "abbe_number": null, "onset_of_direct_absorption_at_1_per_μm_eV": 0.37, "onset_above_band_gap_eV": 0.12, "onset_of_direct_absorption_at_10_per_μm_eV": 1.22, "direct_absorption_at_589_nm_per_μm": 54, "efficiency_of_an_ideal_solar_cell_0.5_μm_thick_by_direct_absorption_percent": 2.7}, "ground_state": {"method": "r²SCAN+rVV10", "program": "dft", "energy_above_hull_meV_per_atom": 51, "magnetic_order": "none"}, "notes_on_the_results": {"notes": ["Every transition is moved up by 0.12 eV, which without the coupling would make the least direct gap 0.40 eV, as in HSE06. The coupling narrows r²SCAN's least direct gap by 0.09 eV, to 0.18 eV, which the shift makes 0.31 eV. It narrows r²SCAN's band gap by 0.04 eV, and the same change turns the 0.29 eV in HSE06 into 0.24 eV.", "Some polarisation reaches 1 per μm at 0.32 eV, and at 0.54 eV all of them do, a spread of 0.21 eV. By axis, it is first reached at 0.54 eV along a, 0.39 eV along b and 0.32 eV along c.", "Up to 7 eV, the mean ε₂, smoothed, has peaks of 8.1 at 0.6 eV, 28 at 2.3 eV and 18 at 3.4 eV.", "Light of 589 nm lies above the direct gap, so the index there is the real part of a complex one, which we haven't tested and which can change fast with the wavelength. The mean index doesn't rise from 656 nm to 486, where it is 5.04 and 3.98, so it has no Abbe number.", "Sunlight (AM1.5G) offers 69.0 mA/cm² above the band gap of 0.24 eV, of which a film 500 nm thick on a mirror, with no reflection at its front, absorbs 67.7. With only the radiative loss of a perfect absorber with that gap, a film's efficiency would be 2.7%.", "Without the coupling, by the same functional and shift, absorption would reach 1 per μm at 0.48 eV, which is 0.19 eV above its band gap of 0.29 eV; the spread between polarisations would be 0.39 eV; at 589 nm the absorption would be 59 per μm and the index 4.76; a film's efficiency would be 4.3%.", "The onsets share the error of HSE06's gap. In our tests on 27 semiconductors to which it gave under 1 eV, HSE06 missed the measured gap by 0.2 eV on average.", "The remaining notes are on the crystal's structure and ground state.", "In r²SCAN+rVV10, a gap as narrow as this crystal's is often half the real one, or less."]}, "run_times": {"this_property": ["r²SCAN single point, 2 runs (10 atoms): 6 s (40 k-points) and 25 s (200 k-points) on 4 vCPUs.", "r²SCAN single point with band energies (10 atoms, 96 k-points, bands at 110 k-points): 19 s on 16 vCPUs (Intel Xeon).", "r²SCAN single point with band energies, 3 runs (10 atoms, 96 k-points): from 19 s (bands at 11 k-points) to 26 s (bands at 39 k-points) on 4 vCPUs (Intel Xeon), summing to 69 s.", "HSE06 single point with band energies, 3 runs (10 atoms, 64 k-points): from 3.4 min (bands at 9 k-points) to 4.2 min (bands at 10 k-points) on 16 vCPUs, summing to 11 min.", "r²SCAN+SOC single point with band energies (10 atoms, 64 k-points, with a search for the band edges): 5.6 min on 16 vCPUs (AMD EPYC).", "r²SCAN+SOC ground state and band symmetries (10 atoms, 6×6×6 k-mesh): 2.0 min on 16 vCPUs (Intel Xeon).", "r²SCAN+SOC single point with independent-particle optics (10 atoms, 100 k-points, 800-point k-mesh for the optics, 108 empty bands): 22 min on 16 vCPUs (AMD EPYC).", "r²SCAN single point with independent-particle optics (10 atoms, 100 k-points, 800-point k-mesh for the optics, 54 empty bands): 92 s on 16 vCPUs (Intel Xeon).", "r²SCAN single point with independent-particle optics (10 atoms, 120 k-points, 54 empty bands): 18 min on 4 vCPUs (Intel Xeon).", "Together these used 13 vCPU-hours."]}}